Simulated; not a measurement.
{"film": "amorphous TiSi₂O₆", "guest": "Cu", "charge": "+1", "method": "Plane-wave PAW DFT in our DFT code, at Γ, in fixed periodic cells with one added atom of the guest. Many starts were proposed by a learned potential, and r²SCAN found every structure here, with a cutoff of 330 eV, coarse grids and a held total spin. Energies are single points at those structures, with a free spin and the program's search for lower electronic states, in r²SCAN, r²SCAN+rVV10 and PBEsol at 570 eV, and in HSE06 and DD-PBE0 at 510 eV. (The cutoffs are smooth, and the program's warnings quote their upper ends, 10% higher.) Another method may prefer another site, spin or path than r²SCAN's. DD-PBE0 is PBE0 with 1/ε∞ of exact exchange, here 0.37. A full shell with a wide gap was tested for a magnetic state only in r²SCAN. There is no spin–orbit coupling, and no thermal or zero-point term. A cell's highest filled and lowest empty Kohn–Sham levels are given where they lie at the guest, shifted for its images, which can put them outside the gap.", "cells": "The film is modelled by 5 periodic cells, with no surface, which were chosen from 8 for a low energy and a wide gap. They were quenched from the melt, with springs to keep hot anions from pairing: 3 by the learned potential NEP89, under 1 GPa, at a median of about 10 K/ps and 2 by the learned potential PET-MAD-S 1.6 at a median of about 300 K/ps. The learned potential PET-MAD-S 1.6 then annealed each briefly and kept whichever of 210 or more local disturbances lowered it, and r²SCAN+rVV10 relaxed it to zero stress. This record uses 2 of them.", "check_against_measurements": "This film and charge haven't been checked. In the method's main check, which it missed, singly charged ions' barriers in SiO₂ and As₂Se₃ were about a quarter too low. Six looser comparisons were from 56% too low to 31% too high, and four disputed or doubtful measurements were missed by factors of 2 to 9.", "known_errors": "Cells' barriers scatter by a median 21% of their mean. A missed chain leaves a barrier too high, and a missed site too low. Searched twice as hard from another seed, 11 barriers under 2.8 eV moved by a mean of 7% (37% at worst). Higher ones are usually too high: 11 moved by a mean of 12% (39% at worst), mostly downwards. The RPA, at r²SCAN's structures, differed from 113 full shells' barriers by a mean of 4%, and VASP's r²SCAN from 14 barriers by 1%. In cells four times as large, 9 barriers at charge +1 moved by a mean of 1.4%, and 3 other saddles weren't found again. Real films have rarer and deeper traps, and other defects, than a few small cells do.", "film_alone": {"atoms_in_a_cell": {"O": 72, "Si": 24, "Ti": 12}, "density_g_per_cm3": 2.47, "r²SCAN_permittivity_at_Γ_as_a_median_of_three_cells": {"static": 5.7, "optical": 2.7}, "gap_at_Γ_eV": {"r²SCAN": 3.78, "r²SCAN+rVV10": 3.78, "PBEsol": 3.38, "HSE06": 5.08, "DD-PBE0": 7.1}}, "definitions": "A cell's barrier is the highest top on the lowest chain of hops found that takes the guest from its lowest site to a site at least 10 Å away, and counts from the lowest site. The search, in r²SCAN, pulled the guest from the low sites in many directions, ran elastic bands between some of them, converged the saddles that mattered, and relaxed to both sides of each. The other methods were run only at the first site and r²SCAN's one or two highest tops, so they can miss their own highest. It's that atom's own barrier, with no field and no other defect. The charge is the whole cell's, and the barrier has no correction for its images. The film's strain energy is that of its atoms as they stand, with the guest taken away, over the untouched film. Its lasting change compares the last site with the first, each emptied and relaxed. Two of the film's atoms count as bonded up to 0.33 Å over their covalent radii's sum, unless both are Si, Ge, B or P and they share two or more N, O or C neighbours. A bond is listed as broken or made only if their distance also changes by over 0.5 Å, and a metal's contacts with metals, Si or Ge aren't listed.", "this_charge's_mean_energy_over_the_stablest_at_mid-gap_eV": {"r²SCAN": 0.0, "HSE06": 0.0}, "mean_barrier_eV": {"r²SCAN": 0.89, "r²SCAN+rVV10": 0.9, "PBEsol": 0.94, "HSE06": 0.85, "DD-PBE0": 0.86}, "methods_spread_percent_of_r²SCAN's": 10, "methods_agree_on_the_cells'_order": true, "rates": {"about": "log₁₀ of the rate a second of such a move, from each method's mean barrier, with an assumed prefactor of 10¹³ a second, no field, and the film and the charge unchanged. An error of 0.2 eV is 1.5 powers of ten at 400 °C.", "100 °C": {"r²SCAN": 1.0, "r²SCAN+rVV10": 0.8, "PBEsol": 0.3, "HSE06": 1.5, "DD-PBE0": 1.4, "r²SCAN's_slowest_and_fastest_cells": [0.2, 1.7]}, "400 °C": {"r²SCAN": 6.3, "r²SCAN+rVV10": 6.3, "PBEsol": 6.0, "HSE06": 6.6, "DD-PBE0": 6.6, "r²SCAN's_slowest_and_fastest_cells": [5.9, 6.7]}}, "by_cell": {"cell 1": {"search": "352 pulls and 39 bands met 101 sites and 31 converged saddles, in 9,393 force calls, of which the last 3,820 gained little or nothing.", "barrier_eV": {"r²SCAN": 0.83, "r²SCAN+rVV10": 0.84, "PBEsol": 0.96, "HSE06": 0.76, "DD-PBE0": 0.72, "RPA on r²SCAN's orbitals, at Γ only, with a screening cutoff of 400 eV": 0.85}, "r²SCAN": {"lowest_site": {"film's_bonds_changed": {"made": {"Ti–O": 1}}, "neighbours_Å": "O 1.81, O 1.86", "guest's_Bader_charge_e": 0.76, "cell's_moment_μB": 0, "highest_filled_level": {"over_the_film's_valence_edge_eV": 0.54, "share_on_the_guest": 0.84}, "film's_strain_energy_eV": 0.45, "atoms_within_3.6_Å_of_the_guest_xyz": "O 1.36 0.99 -0.67; O -1.37 -1.08 0.67; O -1.07 2.79 -0.06; Si -1.93 -2.24 -0.38; Ti -1.51 -0.75 2.55; O 1.43 -2.62 0.68; Ti 2.97 0.91 0.21; O 0.38 2.43 2.01; O -2.45 -1.46 -1.68; O -0.39 2.13 -2.56; O 0.10 -0.71 3.31; O -0.69 -3.23 -0.72; O 3.25 -0.80 0.59; Ti 1.80 1.83 -2.42"}, "highest_top": {"distance_from_the_lowest_site_Å": 2.1, "film's_bonds_changed_since_then": {"broken": {"Si–O": 1, "Ti–O": 2}, "made": {"Ti–O": 1}}, "neighbours_Å": "O 1.91, O 2.17, O 2.31, O 2.54", "guest's_Bader_charge_e": 0.79, "cell's_moment_μB": 0, "highest_filled_level": {"over_the_film's_valence_edge_eV": 0.98, "share_on_the_guest": 0.86}, "film's_strain_energy_eV": 0.62, "atoms_within_3.6_Å_of_the_guest_xyz": "O 0.24 1.84 0.41; O -1.67 -1.29 0.52; O 1.53 -1.59 -0.70; O 0.43 -1.60 1.92; Si -0.75 -2.46 1.21; O 2.09 0.41 1.94; Ti 1.78 2.06 1.43; Ti 0.58 2.94 -1.15; Si 1.92 -1.14 2.38; O -0.74 -1.91 -2.57; Si -3.14 -0.63 0.91; O -0.28 -3.37 -0.05; Ti 0.65 -2.74 -1.88; O 0.92 2.17 -2.62; O -2.85 0.49 2.03"}, "hops": [{"top_eV": 0.26, "neighbours_at_the_top_Å": "O 1.82, O 1.88", "next_site_eV": 0.06, "neighbours_there_Å": "O 1.82, O 1.87", "guest_moves_Å": 0.2, "film's_largest_move_Å": 1.3, "lesser_sites_passed": 2}, {"top_eV": 0.83, "neighbours_at_the_top_Å": "O 1.91, O 2.17, O 2.31, O 2.54", "next_site_eV": 0.12, "neighbours_there_Å": "O 1.87, O 1.90, O 2.24", "guest_moves_Å": 3.9, "film's_largest_move_Å": 0.5, "lesser_sites_passed": 2}, {"top_eV": 0.35, "neighbours_at_the_top_Å": "O 1.89, O 2.12, O 2.16, O 2.58", "next_site_eV": 0.02, "neighbours_there_Å": "O 1.84, O 1.90, O 2.45", "guest_moves_Å": 1.5, "film's_largest_move_Å": 0.4}, {"top_eV": 0.74, "neighbours_at_the_top_Å": "O 1.98, O 2.03, O 2.34, O 2.36, O 2.55", "next_site_eV": 0.12, "neighbours_there_Å": "O 1.85, O 1.87, O 2.48", "guest_moves_Å": 3.6, "film's_largest_move_Å": 0.4, "lesser_sites_passed": 1}, {"top_eV": 0.79, "neighbours_at_the_top_Å": "O 1.85, O 2.10, O 2.21", "next_site_eV": 0.41, "neighbours_there_Å": "O 1.82, O 1.84", "guest_moves_Å": 2.7, "film's_largest_move_Å": 1.3, "lesser_sites_passed": 3}, {"top_eV": 0.68, "neighbours_at_the_top_Å": "O 1.86, O 1.90, O 2.25", "next_site_eV": 0.67, "neighbours_there_Å": "O 1.84, O 1.85, O 2.52", "guest_moves_Å": 1.2, "film's_largest_move_Å": 0.1}], "film's_bonds_changed_at_the_end": "none", "lasting_change_in_the_film_eV": 0.0}}, "cell 2": {"search": "205 pulls and 31 bands met 56 sites and 13 converged saddles, in 5,498 force calls, of which the last 3,655 gained little or nothing.", "barrier_eV": {"r²SCAN": 0.95, "r²SCAN+rVV10": 0.96, "PBEsol": 0.92, "HSE06": 0.93, "DD-PBE0": 1.01}, "r²SCAN": {"lowest_site": {"film's_bonds_changed": "none", "neighbours_Å": "O 1.87, O 1.96, O 2.51, O 2.55", "guest's_Bader_charge_e": 0.76, "cell's_moment_μB": 0, "highest_filled_level": {"over_the_film's_valence_edge_eV": 1.64, "share_on_the_guest": 0.85}, "film's_strain_energy_eV": 0.56, "atoms_within_3.6_Å_of_the_guest_xyz": "O -1.03 0.53 1.47; O 1.27 -0.64 -1.34; O -0.74 2.12 -1.13; O 1.74 1.86 -0.14; Si 0.84 2.43 -1.37; O 2.39 0.25 1.83; Si 2.48 -1.62 -0.71; O 2.06 -2.12 0.76; Si -1.86 -0.47 2.48; Si 1.54 0.05 -2.88; Si 2.62 1.73 1.22; O 1.27 1.62 -2.71; O -2.50 -1.73 1.74; Ti -1.86 2.23 2.05; Si 2.55 -1.34 2.12; O -0.45 3.22 1.51"}, "highest_top": {"distance_from_the_lowest_site_Å": 2.0, "film's_bonds_changed_since_then": "none", "neighbours_Å": "O 2.03, O 2.06, O 2.38, O 2.54", "guest's_Bader_charge_e": 0.8, "cell's_moment_μB": 0, "highest_filled_level": {"over_the_film's_valence_edge_eV": 1.4, "share_on_the_guest": 0.85}, "film's_strain_energy_eV": 0.85, "atoms_within_3.6_Å_of_the_guest_xyz": "O -0.78 1.81 0.49; O -0.12 -1.63 1.25; O 1.19 1.63 -1.27; O 1.29 0.45 2.14; Si 0.16 -0.66 2.55; Ti 0.22 1.99 2.05; Ti -0.31 2.71 -1.07; O -1.03 0.38 2.97; O -3.24 0.16 -0.73; O -1.83 2.04 -1.99"}, "hops": [{"top_eV": 0.95, "neighbours_at_the_top_Å": "O 2.03, O 2.06, O 2.38, O 2.54", "next_site_eV": 0.3, "neighbours_there_Å": "O 1.88, O 1.88", "guest_moves_Å": 3.7, "film's_largest_move_Å": 0.7, "lesser_sites_passed": 1}, {"top_eV": 0.55, "neighbours_at_the_top_Å": "O 1.91, O 2.01, O 2.16", "next_site_eV": 0.23, "neighbours_there_Å": "O 1.84, O 1.84", "guest_moves_Å": 1.7, "film's_largest_move_Å": 0.4}, {"top_eV": 0.91, "neighbours_at_the_top_Å": "O 1.90, O 2.04, O 2.19", "next_site_eV": 0.74, "neighbours_there_Å": "O 1.90, O 1.94", "guest_moves_Å": 4.7, "film's_largest_move_Å": 0.2, "lesser_sites_passed": 3}, {"top_eV": 0.84, "neighbours_at_the_top_Å": "O 2.00, O 2.12, O 2.22", "next_site_eV": 0.76, "neighbours_there_Å": "O 1.97, O 1.99", "guest_moves_Å": 1.1, "film's_largest_move_Å": 0.3}], "film's_bonds_changed_at_the_end": "none", "lasting_change_in_the_film_eV": 0.0}}}, "run_times": ["further relaxations at one charge, in r²SCAN at the searches' cutoff, in our DFT code, 2 runs (109 atoms): 552 to 1,129 s each on 16 vCPUs (AMD EPYC, AMD EPYC 9R45).", "a stretch of the search for hops, in r²SCAN at the searches' cutoff, in our DFT code, 2 runs (109 atoms): 7,312 to 7,320 s each on 16 vCPUs (AMD EPYC).", "a stretch of the search for hops, in r²SCAN at the searches' cutoff, in our DFT code, 2 runs (109 atoms): 3 to 820 s each on one H100.", "single points in r²SCAN, with the search for lower states, in our DFT code, 7 runs (108 to 109 atoms): 155 to 651 s each on 8 vCPUs (AMD EPYC, Intel Xeon).", "single points in r²SCAN, then r²SCAN+rVV10, then PBEsol, with the search for lower states, in our DFT code, 6 runs (109 atoms): 100 to 280 s each on 8 vCPUs (AMD EPYC, Intel Xeon).", "single points in HSE06, then DD-PBE0, with the search for lower states, in our DFT code, 6 runs (109 atoms): 195 to 661 s each on 16 vCPUs (AMD EPYC, Intel Xeon).", "relaxations of the film with the guest taken out, in r²SCAN at the searches' cutoff, in our DFT code, 2 runs (108 atoms): 464 to 749 s each on 4 vCPUs (Intel Xeon).", "single point with r²SCAN, then the RPA, in our DFT code, 3 runs (109 atoms): 48 to 49 s each on one H100."]}